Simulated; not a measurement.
{"formula": "Mo4Cr2Ge3C3", "space_group": "C2/c", "property": "relaxed structure and formation energy", "method": {"name": "r²SCAN", "program": "dft", "known_error": "On magnetic metals in our tests, it missed measured formation enthalpies by 0.08 eV per atom and volumes by 2% on average. Its competing phases and elements may have used any of our builds. Put on one zero, their energies agreed within 0.13 meV per atom in nine of ten, but about one magnetic run in fifty ended in another state."}, "notes": ["A learned potential took the relaxation's first steps, and DFT finished it. No distortion of lower symmetry was looked for, except any that an order of spins or orbitals brings, so the crystal may be unstable against one.", "The hull is built from a list of measured and predicted phases of these elements, in the same method. Most of those were relaxed by a learned potential and then loosely by DFT, which in a few left the potential's cell as it was.", "In our tests the cohesive energies of 22 transition metals missed by 0.4 eV per atom on average, and a compound carries its elements' errors in proportion.", "The states at the Fermi level are averaged over about 0.1 eV.", "A label such as Mo1 counts that element's sites, in the structure's order.", "Our list of phases has no other structure of this formula, so none was compared.", "r²SCAN puts the magnetic metals Cr, Fe and Co too low in energy beside many of their compounds, so one that has been made can seem unstable, most of all where that element is among its competing phases. In our tests, the formation energies of CoSb, Co₂P, Zr₂Co, HfCo₂, FeGe, FeSi and Cr₃Si lay about 0.1 to 0.2 eV per atom above measured ones, but those of Pt's alloys with Cr or Fe (CrPt₃, FePt, FePt₃ and Fe₃Pt) lay about as far below.", "A non-collinear magnetic order, of which none was calculated, may be lower.", "r²SCAN can give a metal moments that are too large, or that the real one lacks, and can choose the wrong order."], "caution": "Some of these results are doubtful; see the notes after them.", "structure": {"cell": {"a": 9.309, "b": 5.414, "c": 12.559, "beta": 104.34}, "sites": [["Mo", "8f", 0.113, 0.0826, 0.09], ["Mo", "8f", 0.2205, 0.0846, 0.4102], ["Cr", "8f", 0.0553, 0.4156, 0.9102], ["Ge", "4e", 0, 0.9016, 0.25], ["Ge", "8f", 0.1592, 0.4232, 0.2491], ["C", "4c", 0.25, 0.25, 0], ["C", "8f", 0.0794, 0.2609, 0.5001]], "relaxed_in": "r²SCAN", "before_relaxation": {"source": "a calculated one from the Open Quantum Materials Database", "space_group": "C2/c", "cell": {"a": 9.326, "b": 5.373, "c": 12.527, "beta": 104.27}, "sites": [["Mo", "8f", 0.1144, 0.0797, 0.0936], ["Mo", "8f", 0.2169, 0.0852, 0.4064], ["Cr", "8f", 0.0593, 0.4143, 0.9204], ["Ge", "4e", 0, 0.8833, 0.25], ["Ge", "8f", 0.1497, 0.4346, 0.2491], ["C", "4c", 0.25, 0.25, 0], ["C", "8f", 0.08, 0.2601, 0.5]]}}, "values": {"formation_energy_eV_per_atom": -0.049, "energy_above_hull_meV_per_atom": 75, "cohesive_energy_eV_per_atom": 5.38, "band_gap_eV": 0.0, "states_at_fermi_level_per_eV_per_atom": 0.55, "unenhanced_sommerfeld_coefficient_mJ_per_K2_per_mol_of_atoms": 1.3, "density_g_per_cm3": 8.03, "volume_Å3_per_atom": 12.77, "magnetic_order": "antiferromagnetic", "kind_of_order_is_decided_in_this_method": true, "net_moment_μB_per_formula_unit": 0.0, "dimensions_of_bonding": 3, "is_polar": false, "nearest_neighbours_Å": {"Cr–C": 2.06, "Mo–C": 2.1, "Cr–Ge": 2.6}, "neighbours": {"Mo1 and Mo2": "3 C at 2.10 to 2.16 Å, 3 Ge at 2.67 to 2.69 Å, 5 Mo at 2.82 to 3.13 Å and 4 Cr at 2.82 to 3.14 Å", "Cr": "3 C (1 at 2.06, 1 at 2.07 and 1 at 2.09 Å), 3 Ge at 2.60 Å, 8 Mo at 2.82 to 3.14 Å and 1 Cr at 2.85 Å", "Ge1 and Ge2": "2 Cr at 2.60 Å, 4 Mo at 2.67 to 2.69 Å and 2 Ge at 2.97 to 2.99 Å", "C1": "2 Cr at 2.09 Å and 4 Mo (2 at 2.11 and 2 at 2.12 Å) [CCr₂Mo₄ octahedron, angles 84 to 96°]", "C2": "2 Cr at 2.06 and 2.07 Å and 4 Mo (2 at 2.10 and 2 at 2.16 Å) [CCr₂Mo₄ octahedron, angles 82 to 98°]"}, "lowest_mixture_of_other_formulas": [{"formula": "MoC", "space_group": "P-6m2", "share_of_atoms": 0.444, "formation_energy_eV_per_atom": -0.159, "structure_is_from": "the Materials Project"}, {"formula": "MoGe2", "space_group": "Pnma", "share_of_atoms": 0.333, "formation_energy_eV_per_atom": -0.144, "structure_is_from": "the Materials Project"}, {"formula": "Cr3GeC", "space_group": "Cmcm", "share_of_atoms": 0.139, "formation_energy_eV_per_atom": -0.04, "structure_is_from": "the Materials Project"}, {"formula": "Cr", "share_of_atoms": 0.083}], "energy_above_that_mixture_meV_per_atom": 75}, "notes_on_the_results": {"notes": ["Through its 3 C, each Mo shares edges with 2 Mo and 1 Cr, and corners with 5 Mo (Mo–C–Mo 94 to 180°) and 4 Cr. Through its 3 C, Cr shares edges with 2 Mo and 1 Cr, and corners with 8 Mo and 1 Cr (Cr–C–Cr 180°). That count leaves out Ge.", "The formation energy is relative to bcc Mo, antiferromagnetic bcc Cr, diamond Ge and graphite.", "In its magnetic order, a distortion strains the crystal by up to 0.4% and shifts atoms by up to 0.01 Å, which is averaged out in the structure that is given."]}, "run_times": {"relaxation_and_ground_state": ["The learned potential PET-OMat, first guess at the structure, which DFT may not use (24 atoms): 12 s on 4 vCPUs (AMD EPYC).", "r²SCAN single point (24 atoms, 36 k-points, spin-polarised): 55 s on 4 vCPUs (Intel Xeon).", "r²SCAN single point, 28 runs: from 11 s (24 atoms, 180 k-points, light settings) to 4.7 min (96 atoms, 48 k-points, spin-polarised, light settings) on 16 vCPUs (Intel Xeon), summing to 41 min.", "r²SCAN relaxation, 6 runs: from 40 s (24 atoms, 144 k-points, 7 steps) to 4.4 min (48 atoms, 72 k-points, spin-polarised, 7 steps) on 16 vCPUs (Intel Xeon), summing to 14 min.", "r²SCAN single point with band energies (48 atoms, 192 k-points, bands at 214 k-points, spin-polarised): 9.8 min on 16 vCPUs (Intel Xeon).", "Together these used 17 vCPU-hours."]}}